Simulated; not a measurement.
{"material": "bilayer Zr₂PS₂", "family": "van der Waals bilayers", "design": {"layer": "Zr2PS2"}, "joint": "bilayer Zr₂PS₂", "method": "Two layers in vacuum, at 0 K, with their atoms and lattice relaxed in r²SCAN+rVV10 (PAW, 500 eV, and 700 eV for the lattice). They are also pressed up to 1.2 Å closer and relaxed again, and the lower minimum is kept. Stiffnesses are those between the layers' centres of mass, with each plane of atoms free to move as a whole, and that for shear is the mean of two directions. The parted layers keep the joint's lattice. Where a crystal has two unlike gaps that alternate, only one is calculated. Band gaps are found on a k-mesh, where any spin–orbit shift is r²SCAN's, and any shift to HSE06 is interpolated from a mesh that may be coarser. Energies and forces have no spin–orbit coupling or dipole correction. No other stacking, magnetic order or charge-density wave is sought.", "check_against_measurements": {"summary": "Against the shear modes of few-layer graphene, hBN and 18 stacks of chalcogenides, measured by Raman scattering or pump and probe, the mean shear stiffness was 38% off in a change between two of them, and it met the check's bar only without Bi₂Te₃ (Zhao et al., 2014), which had been set aside beforehand. It was too low in every case, and by 26 to 62% in the tellurides, among them MnBi₂Te₄ (Bartram et al., 2022), the only magnet or ternary, and one crystal's softer direction was threefold off (Froehlicher et al., 2017). Against breathing modes the normal stiffness was too low in 17 of 20 crystals, and most of its error is from Bi₂Te₃ and MnBi₂Te₄, whose measurements others contradict. The gap was 0.15 Å wider on average than 26 bulk crystals' (Crystallography Open Database), or 0.08 Å without the four whose outermost atoms are pnictogens. The work of separation missed its bar, and at 0.19 J/m² off in a change did no better than predicting none.", "properties": {"shear stiffness": {"bar": "met", "least_change_taken_as_resolved": "40%"}, "normal stiffness": {"bar": "missed, with an error in a change of 76% on all 20 crystals, against a bar of 28%, and 104% for predicting no change", "least_change_taken_as_resolved": "80%"}, "gap between the layers": {"bar": "missed, with an error in a change of 0.33 Å, against a bar of 0.15, and 0.64 for predicting no change", "least_change_taken_as_resolved": "0.35 Å"}}, "failed": {"work of separation": "an error in a change of 0.19 J/m², against a bar of 0.10 and 0.19 for predicting no change"}}, "start": "The layers began as they lie in a library's structure of the crystal, which a learned potential had relaxed. The library doesn't list that structure as measured. Their gap began at 3.28 Å. Once relaxed, they were pressed 1.2 Å closer and relaxed again, which led to the same energy, within 0.002 J/m².", "spins": "The calculation has no spin polarisation.", "k_mesh": [17, 17], "values": {"normal_stiffness_GPa_per_nm": 62.1, "breathing_mode_per_cm": 29.8, "breathing_mode_share_of_rigid_motion": 1.0, "shear_stiffness_GPa_per_nm": 16.7, "shear_modes_per_cm": [15.5, 15.5], "gap_between_outermost_nuclei_angstrom": 2.942, "nearest_atoms": "S–S", "nearest_distance_angstrom": 3.63, "work_of_separation_J_per_m2": 0.324, "rigid_pull_angstrom_and_J_per_m2": [[-0.3625, 0.0647], [-0.1825, 0.0135], [-0.0025, 0.0], [0.1775, 0.0088], [0.3575, 0.0296], [0.5375, 0.0558], [0.7175, 0.0834], [0.8975, 0.11], [1.0775, 0.1345]], "one_layer_as_it_lies_in_the_joint": {"method": "r²SCAN+rVV10 without spin–orbit coupling", "band_gap_eV": 0}, "bilayer": {"method": "r²SCAN+rVV10 without spin–orbit coupling", "band_gap_eV": 0}}, "structure_before_relaxing": {"lattice_angstrom": [[3.694, 0.0, 0.0], [-1.847, 3.1991, 0.0], [0.0, 0.0, 30.24]], "symbols": ["Zr", "Zr", "S", "P", "S", "Zr", "Zr", "S", "P", "S"], "positions_angstrom": [[0.0, 0.0, 8.909], [1.847, 1.066, 12.041], [1.847, 1.066, 7.47], [0.0, 2.133, 10.475], [0.0, 0.0, 13.48], [1.847, 1.066, 18.199], [0.0, 2.133, 21.331], [0.0, 2.133, 16.76], [0.0, 0.0, 19.765], [1.847, 1.066, 22.77]], "layer": [0, 0, 0, 0, 0, 1, 1, 1, 1, 1]}, "structure": {"lattice_angstrom": [[3.6805, 0.0, 0.0], [-1.8402, 3.1874, 0.0], [0.0, 0.0, 29.16]], "symbols": ["Zr", "Zr", "S", "P", "S", "Zr", "Zr", "S", "P", "S"], "positions_angstrom": [[0.0, 0.0, 8.536], [1.84, 1.062, 11.67], [1.84, 1.062, 7.096], [0.0, 2.125, 10.103], [0.0, 0.0, 13.11], [1.84, 1.062, 17.493], [0.0, 2.125, 20.627], [0.0, 2.125, 16.052], [0.0, 0.0, 19.06], [1.84, 1.062, 22.066]], "layer": [0, 0, 0, 0, 0, 1, 1, 1, 1, 1]}, "run_times": ["r²SCAN+rVV10 relaxation of the lattice in the DFT code, 2 runs (10 atoms): 69 to 81 s each on 16 vCPUs (Intel Xeon).", "r²SCAN+rVV10 relaxation (10 atoms): 7 s on 16 vCPUs (Intel Xeon).", "r²SCAN+rVV10 relaxation, 2 runs (5 atoms): 21 s each on 4 vCPUs (Intel Xeon).", "r²SCAN+rVV10 single points, 6 runs (10 atoms): 45 to 223 s each on 16 vCPUs (AMD EPYC, Intel Xeon).", "r²SCAN+rVV10 band edges, 2 runs (5 to 10 atoms): 3 to 5 s each on 16 vCPUs (AMD EPYC)."]}